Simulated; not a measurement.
{"formula": "CaPd3Si2", "space_group": "P6/mmm", "property": "electric field gradients and quadrupole couplings", "method": {"name": "r²SCAN", "program": "our DFT code", "known_error": "In our tests on 74 crystals, 83 quadrupole couplings of various elements lay typically 10% from the measured ones, and within 25% four times in five, though small ones can be far off."}, "notes": ["The gradients are for atoms at rest. Vzz is the tensor's principal value of largest size. A coupling is the size of eQVzz/h, for the isotope's tabulated quadrupole moment Q (Stone, IAEA, INDC(NDS)-0833, 2021).", "The gradient at Pd is what is left of large parts that cancel. In our repeats of gradients over 0.3 × 10²¹ V/m² that passed our other checks, our DFT code's and VASP's sizes differed by over a quarter at 3 of 36 sites of Pd and 12 of 55 of Pt."], "caution": "Some of these results are doubtful; see the notes after them.", "values": {"sites": {"Ca": {"Vzz_1e21_V_per_m2": 1.12, "asymmetry": 0.0, "Vzz_axis": "along c", "isotope": "43Ca", "quadrupole_coupling_size_MHz": 1.1, "highest_NQR_line_MHz": 0.237}, "Pd": {"Vzz_1e21_V_per_m2": 2.68, "asymmetry": 0.86, "isotope": "105Pd", "quadrupole_coupling_size_MHz": 42.7, "highest_NQR_line_MHz": 11.5}, "Si": {"Vzz_1e21_V_per_m2": -4.05, "asymmetry": 0.0}}}, "structure": {"cell": {"a": 5.617, "c": 3.739}, "sites": [["Ca", "1a", 0, 0, 0], ["Pd", "3g", 0.5, 0, 0.5], ["Si", "2c", "1/3", "2/3", 0]], "relaxed_in": "r²SCAN", "starting_structure": "a calculated one from the Alexandria database"}, "ground_state": {"method": "r²SCAN", "program": "our DFT code", "energy_above_hull_meV_per_atom": 63, "magnetic_order": "none"}, "notes_on_the_results": {"notes": ["At Ca, a coarser mesh of k-points changes the gradient by 8%.", "At Pd and Si, a coarser mesh of k-points may change the gradient by up to a quarter, or by 0.04 × 10²¹ V/m² where it is small.", "Where the asymmetry is near 1, Vzz's sign and axis say little.", "The remaining notes are on the crystal's structure and ground state.", "The crystal lies 63 meV per atom above another structure of this formula, one built by analogy with a form of NaPd₃Si₂, in space group Imm2."]}, "run_times": {"this_property": ["Our DFT code, r²SCAN single point with electric field gradients (6 atoms, 4,950 k-points): 11 s on 16 vCPUs (Intel Xeon).", "Our DFT code, r²SCAN single point with electric field gradients (6 atoms, 2,448 k-points): 24 s on 4 vCPUs (Intel Xeon).", "Together these used 4.5 vCPU-minutes."]}}